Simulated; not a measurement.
{"series": "Core levels of the products of the adsorption of HI on bare oxides", "what_changes": "the oxide", "about": "These values are gathered from the members' own records, and the series may have further members that aren't given here. A pair of members is compared in the methods that have both. The methods disagree on it if two put it in opposite orders, each by more than any stated margin, and it's otherwise too close to tell if one is within that margin. Signs are counted likewise. A percentage is null where the mean size is within the margin. Agreement between methods doesn't show that they're right.", "quantities": [{"quantity": "I 3d5/2 binding energy from the clean face's vacuum level, in eV", "methods_and_checks": ["Plane-wave PAW DFT in VASP 6.6.1, as the difference of total energies with and without a core hole, corrected on a surface for the hole's periodic images. Each functional takes the same structure, which r²SCAN+rVV10 in our DFT code relaxed, mostly from a learned potential's proposal. Each element's binding energies are tied to one measured line, so the functionals' agreement on their size shows little, and it's their changes between members that test them. The runs have a frozen core, and on our test molecules r²SCAN's 2p shifts of Al, Si, P and S were on average 6 to 7% larger than all-electron PySCF's, by up to 0.6 eV, and some metals' were off by as large a share or more. A small shift whose initial- and final-state parts nearly cancel can be off by a larger one. A member with unlike atoms of an element gives the sort that its note names. Unless the quantity names an element, that atom can be of another element from one member to the next, as the one that binds comes first. Outside metals each face has its own zero, its vacuum level, so a change of binding energy between faces includes that of their potentials, and spectra wouldn't show it as it stands. Members can differ in their site and coverage, and their own records have the known errors."], "members": [{"member": "bare α-Al₂O₃(0001)", "note": "3d5/2 of I, bonded to Al of the surface; its sort is unchecked against measurements", "r²SCAN": 624.34, "HSE06": 624.34, "PBEsol": 624.4}, {"member": "bare monoclinic ZrO₂(-111)", "note": "3d5/2 of I, bonded to Zr of the surface; its sort is unchecked against measurements", "r²SCAN": 624.0, "HSE06": 624.04, "PBEsol": 624.11}, {"member": "bare monoclinic HfO₂(-111)", "note": "3d5/2 of I, bonded to Hf of the surface; its sort is unchecked against measurements", "r²SCAN": 624.14, "HSE06": 624.16, "PBEsol": 624.23}], "agreement": {"margin": 0.1, "all methods": {"on_each_member's_sign": {"agree": 3, "disagree": 0}, "on_each_pair's_order": {"agree": 3, "disagree": 0}}, "HSE06 against r²SCAN": {"on_each_member's_sign": {"agree": 3, "disagree": 0}, "on_each_pair's_order": {"agree": 3, "disagree": 0}, "mean_difference": 0.02, "mean_absolute_difference_as_percent_of_the_mean_size": 0.0, "mean_absolute_difference_in_changes_between_members_as_percent_of_their_mean_size": 11.8}, "PBEsol against r²SCAN": {"on_each_member's_sign": {"agree": 3, "disagree": 0}, "on_each_pair's_order": {"agree": 3, "disagree": 0}, "mean_difference": 0.0867, "mean_absolute_difference_as_percent_of_the_mean_size": 0.0, "mean_absolute_difference_in_changes_between_members_as_percent_of_their_mean_size": 14.7}}}, {"quantity": "shift from free HI's I bonded to H, in eV", "methods_and_checks": ["Plane-wave PAW DFT in VASP 6.6.1, as the difference of total energies with and without a core hole, corrected on a surface for the hole's periodic images. Each functional takes the same structure, which r²SCAN+rVV10 in our DFT code relaxed, mostly from a learned potential's proposal. Each element's binding energies are tied to one measured line, so the functionals' agreement on their size shows little, and it's their changes between members that test them. The runs have a frozen core, and on our test molecules r²SCAN's 2p shifts of Al, Si, P and S were on average 6 to 7% larger than all-electron PySCF's, by up to 0.6 eV, and some metals' were off by as large a share or more. A small shift whose initial- and final-state parts nearly cancel can be off by a larger one. A member with unlike atoms of an element gives the sort that its note names. Unless the quantity names an element, that atom can be of another element from one member to the next, as the one that binds comes first. Outside metals each face has its own zero, its vacuum level, so a change of binding energy between faces includes that of their potentials, and spectra wouldn't show it as it stands. Members can differ in their site and coverage, and their own records have the known errors."], "members": [{"member": "bare α-Al₂O₃(0001)", "note": "3d5/2 of I, bonded to Al of the surface; counted from free HI's I bonded to H; its sort is unchecked against measurements", "r²SCAN": -3.23, "HSE06": -3.22, "PBEsol": -3.16}, {"member": "bare monoclinic ZrO₂(-111)", "note": "3d5/2 of I, bonded to Zr of the surface; counted from free HI's I bonded to H; its sort is unchecked against measurements", "r²SCAN": -3.56, "HSE06": -3.52, "PBEsol": -3.45}, {"member": "bare monoclinic HfO₂(-111)", "note": "3d5/2 of I, bonded to Hf of the surface; counted from free HI's I bonded to H; its sort is unchecked against measurements", "r²SCAN": -3.42, "HSE06": -3.4, "PBEsol": -3.33}], "agreement": {"margin": 0.1, "all methods": {"on_each_member's_sign": {"agree": 3, "disagree": 0}, "on_each_pair's_order": {"agree": 3, "disagree": 0}}, "HSE06 against r²SCAN": {"on_each_member's_sign": {"agree": 3, "disagree": 0}, "on_each_pair's_order": {"agree": 3, "disagree": 0}, "mean_difference": 0.0233, "mean_absolute_difference_as_percent_of_the_mean_size": 0.7, "mean_absolute_difference_in_changes_between_members_as_percent_of_their_mean_size": 9.1}, "PBEsol against r²SCAN": {"on_each_member's_sign": {"agree": 3, "disagree": 0}, "on_each_pair's_order": {"agree": 3, "disagree": 0}, "mean_difference": 0.09, "mean_absolute_difference_as_percent_of_the_mean_size": 2.6, "mean_absolute_difference_in_changes_between_members_as_percent_of_their_mean_size": 12.1}}}, {"quantity": "shift from the substrate's own line, of a surface atom that the species has changed, in eV", "methods_and_checks": ["Plane-wave PAW DFT in VASP 6.6.1, as the difference of total energies with and without a core hole, corrected on a surface for the hole's periodic images. Each functional takes the same structure, which r²SCAN+rVV10 in our DFT code relaxed, mostly from a learned potential's proposal. Each element's binding energies are tied to one measured line, so the functionals' agreement on their size shows little, and it's their changes between members that test them. The runs have a frozen core, and on our test molecules r²SCAN's 2p shifts of Al, Si, P and S were on average 6 to 7% larger than all-electron PySCF's, by up to 0.6 eV, and some metals' were off by as large a share or more. A small shift whose initial- and final-state parts nearly cancel can be off by a larger one. A member with unlike atoms of an element gives the sort that its note names. Unless the quantity names an element, that atom can be of another element from one member to the next, as the one that binds comes first. Outside metals each face has its own zero, its vacuum level, so a change of binding energy between faces includes that of their potentials, and spectra wouldn't show it as it stands. Members can differ in their site and coverage, and their own records have the known errors."], "members": [{"member": "bare α-Al₂O₃(0001)", "note": "2p3/2 of surface Al bonded to 3 O, and to I of the species; its sort is unchecked against measurements", "r²SCAN": -0.08, "HSE06": -0.02, "PBEsol": 0.01}, {"member": "bare monoclinic ZrO₂(-111)", "note": "3d5/2 of surface Zr bonded to 6 O, and to I of the species; its sort is unchecked against measurements", "r²SCAN": -0.05, "HSE06": -0.06, "PBEsol": -0.05}, {"member": "bare monoclinic HfO₂(-111)", "note": "4f7/2 of surface Hf bonded to 6 O, and to I of the species; its sort is unchecked against measurements", "r²SCAN": 0.01, "HSE06": 0.02, "PBEsol": 0.01}], "agreement": {"margin": 0.1, "all methods": {"on_each_member's_sign": {"agree": 0, "disagree": 0, "too_close_to_tell": 3}, "on_each_pair's_order": {"agree": 0, "disagree": 0, "too_close_to_tell": 3}}, "HSE06 against r²SCAN": {"on_each_member's_sign": {"agree": 0, "disagree": 0, "too_close_to_tell": 3}, "on_each_pair's_order": {"agree": 0, "disagree": 0, "too_close_to_tell": 3}, "mean_difference": 0.02, "mean_absolute_difference_as_percent_of_the_mean_size": null, "mean_absolute_difference_in_changes_between_members_as_percent_of_their_mean_size": null}, "PBEsol against r²SCAN": {"on_each_member's_sign": {"agree": 0, "disagree": 0, "too_close_to_tell": 3}, "on_each_pair's_order": {"agree": 0, "disagree": 0, "too_close_to_tell": 3}, "mean_difference": 0.03, "mean_absolute_difference_as_percent_of_the_mean_size": null, "mean_absolute_difference_in_changes_between_members_as_percent_of_their_mean_size": null}}}]}